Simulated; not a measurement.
{"formula": "Rb2TbScTe4", "space_group": "P2/m", "property": "point defect", "of": {"defect": "Rb vacancy", "site": ["Rb", "1a", 0, 0, 0]}, "method": {"name": "r²SCAN+rVV10 supercell at one k-point, searched from several starting structures in PBEsol, corrected for its size, and set against HSE06's band edges", "program": "VASP 6.6.1, with our DFT code for the band edges and the permittivity, and pydefect 0.10.1 for the correction", "known_error": "This sort of defect wasn't checked systematically, but donors' levels deeper than 0.1 eV were 0.4 eV from measured ones on average, and anion vacancies' 0.6 eV, and localised holes were up to 0.8 eV too deep; formation energies were 0.5 eV off for Schottky and Frenkel pairs, nearly all in halides, and a like calculation of neutral oxygen vacancies was 0.8 eV off."}, "notes": ["The remaining notes are on the crystal's structure and ground state.", "Tb is calculated as trivalent, with its 4f electrons held in the core, so their moment and levels are left out. Its PAW file is pslibrary's, regenerated with an added f projector that was set by agreement with VASP.", "The gap in r²SCAN+rVV10 is typically 20 to 30% too narrow, by our tests."], "caution": "Some of these results are doubtful; see the notes after them.", "structure": {"cell": {"a": 7.626, "b": 4.399, "c": 8.792, "beta": 106.77}, "sites": [["Rb", "1a", 0, 0, 0], ["Rb", "1e", 0.5, 0.5, 0], ["Tb", "1f", 0, 0.5, 0.5], ["Sc", "1g", 0.5, 0, 0.5], ["Te", "2m", 0.2438, 0, 0.6996], ["Te", "2n", 0.2789, 0.5, 0.3059]], "relaxed_in": "r²SCAN+rVV10", "starting_structure": "a calculated one from the Alexandria database"}, "values": {"host_band_gap_eV": 1.72, "stable_charges": [0, -1], "further_charges_may_be_stable": true, "transition_levels": [{"charges": "0/-1", "above_valence_band_eV": 0.08, "below_conduction_band_eV": 1.64}], "formation_energy_with_fermi_level_at_valence_band_top_eV": {"0": 0.72, "-1": 0.81}, "formation_energy_with_fermi_level_in_mid_gap_eV": -0.05, "growth_for_these_energies": {"favours_the_defect": "most", "chemical_potentials_from_elements_at_0_K_eV": {"Rb": -2.2}, "in_equilibrium_with": ["the phases into which the crystal would decompose, in its place", "solid RbScTe₂ (structure by analogy)", "solid RbTbTe₂ (structure by analogy)", "solid RbSc₃Te₅ (structure by analogy)", "solid RbTbTe₄ (structure by analogy)"]}, "opposite_growth": {"chemical_potentials_from_elements_at_0_K_eV": {"Rb": -0.46}, "in_equilibrium_with": ["the phases into which the crystal would decompose, in its place", "solid RbScTe₂ (structure by analogy)", "solid Rb₂Te from the Materials Project", "solid Sc₂Te from the Materials Project"], "adds_to_formation_energy_eV": 1.74}, "unpaired_electrons": {"0": 1, "-1": 0}}, "ground_state": {"method": "r²SCAN+rVV10", "program": "our DFT code", "energy_above_hull_meV_per_atom": 8, "magnetic_order_without_4f_moments": "none"}, "notes_on_the_results": {"notes": ["Charges from +1 to −1 were calculated, in a supercell of 48 atoms whose images lie 9.8 Å apart. There, at one mean-value k-point, away from Γ, VASP relaxed six defect structures with PBEsol, and then, with r²SCAN+rVV10, the best at each charge that the defect held. A relaxation stops, often at its first step in the second functional, once it is predicted to gain under 4 meV more in the first or 8 meV in the second, and that gain is counted. One that runs out of steps may have up to 50 meV left. The size correction (after Kumagai and Oba) uses a static permittivity of 7.8 to 15.7 by axis. Of two sites it is on the one that is lowest at a charge of −1, by 0.03 eV in PBEsol. Its other charges were started only there, and on another site its levels may differ.", "Aligned by the mean electrostatic potential, HSE06's valence-band top lies 0.19 eV below r²SCAN+rVV10's, and its conduction-band bottom 0.24 eV above r²SCAN+rVV10's, whose gap is 1.28 eV with the supercell's settings. Spin–orbit coupling is left out, and may narrow that gap by up to a few tenths of an eV. The 4f electrons of Tb are held in the core, so any band edge, level or trapping that they would bring is left out. Unless it is said below, a deep level stays put while those edges move, so its depth changes by that edge's shift.", "At the level (0/−1) the hole is localised on a pair of Te that were 4.01 Å apart, though it is at the point of spreading. Its energy is taken from the orbital that it empties, in the distorted cell with that orbital filled, since r²SCAN would spread it out, and moves with the valence-band top from r²SCAN to HSE06. It isn't known whether the defect can turn positive, since no starting structure put a second hole into the first one's distortion.", "At a charge of −1, its 6 nearest Te (at first 3.64 Å away) move by under 0.05 Å on average, and its 6 nearest Rb (at first 4.40 Å away) move about 0.15 Å inwards. At a charge of 0 the defect has the localised hole. It is shared by two Te, which close from 4.01 to 3.40 Å and hold 31% of its orbital each.", "These energies put the crystal 8 meV per atom above its competing phases of other formulas, which is within the functional's error, so it is taken as level with them, which narrows the chemical potentials' range or fixes them.", "These further numbers aren't settled. The distortion that traps the hole costs 0.78 eV, so that its light would peak at 0.86 eV.", "With the Fermi level less than 0.91 eV below the conduction-band bottom its energy is below zero, so it would form until it had pushed the Fermi level back."]}, "run_times": {"this_property": ["Our DFT code, r²SCAN single point, 2 runs (8 atoms): 7 s (36 k-points) and 17 s (140 k-points) on 4 vCPUs (Intel Xeon).", "Our DFT code, r²SCAN single point with band energies (8 atoms, 36 k-points, bands at 96 k-points): 14 s on 16 vCPUs (Intel Xeon).", "Our DFT code, r²SCAN single point with band energies, 2 runs (8 atoms): 12 s (36 k-points, bands at 21 k-points) and 13 s (72 k-points, bands at 4 k-points) on 4 vCPUs (Intel Xeon).", "Our DFT code, HSE06 single point with band energies (8 atoms, 48 k-points, bands at 1 k-point): 1.9 min on 16 vCPUs (Intel Xeon).", "Our DFT code, r²SCAN DFPT Γ-point phonons, permittivity and Born charges with their ground state (8 atoms, 80 k-points, 384-point k-mesh for the field's response in a reduced basis, 672-point k-mesh for the sum of the electric susceptibility): 9.0 min on 16 vCPUs (Intel Xeon).", "pydefect, finite-size charge corrections, 8 runs: 2 to 4 s each on 4 vCPUs (AMD EPYC), summing to 23 s.", "Its runs, timed or not, include those on the perfect crystal, and any on an element, but not those behind its hull of competing phases."]}}